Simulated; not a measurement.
{"formula": "CaAlTaO5", "space_group": "C2/c", "property": "relaxed structure and formation energy", "method": {"name": "r²SCAN", "program": "dft", "known_error": "On oxides and halides in our tests, it missed measured formation enthalpies by 0.07 eV per atom and volumes by 1% on average. Its competing phases and elements may have used any of our builds. Put on one zero, their energies agreed within 0.13 meV per atom in nine of ten, but about one magnetic run in fifty ended in another state."}, "notes": ["A learned potential took the relaxation's first steps, and DFT finished it. No distortion of lower symmetry was looked for, except any that an order of spins or orbitals brings, so the crystal may be unstable against one.", "The values with spin–orbit coupling rest on a further run, with no atom moved. All the others leave it out.", "The hull is built from a list of measured and predicted phases of these elements, in the same method. Most of those were relaxed by a learned potential and then loosely by DFT, which in a few left the potential's cell as it was.", "In our tests the cohesive energies of 22 transition metals missed by 0.4 eV per atom on average, and a compound carries its elements' errors in proportion.", "A label such as O1 counts that element's sites, in the structure's order.", "The formation energy is relative to fcc Ca, fcc Al, bcc Ta and O₂ molecules.", "In a wide-gap oxide of Ti, V, Nb, Ta, Mo or W, the gap in r²SCAN is typically 0 to 15% below the measured edge of absorption, by our tests."], "values": {"formation_energy_eV_per_atom": -3.318, "energy_above_hull_meV_per_atom": 7, "cohesive_energy_eV_per_atom": 6.8, "band_gap_eV": 4.49, "gap_is_direct": false, "least_direct_gap_eV": 4.56, "density_g_per_cm3": 5.41, "volume_Å3_per_atom": 12.59, "magnetic_order": "none", "formation_energy_with_spin_orbit_eV_per_atom": -3.317, "band_gap_with_spin_orbit_eV": 4.44, "least_direct_gap_with_spin_orbit_eV": 4.51, "dimensions_of_bonding": 3, "is_polar": false, "nearest_neighbours_Å": {"Al–O": 1.75, "Ta–O": 1.96, "Ca–O": 2.31}, "neighbours": {"Ca": "7 O at 2.31 to 2.72 Å", "Al": "4 O (2 at 1.75 and 2 at 1.76 Å) [AlO₄ tetrahedron, angles 101 to 114°]", "Ta": "6 O (2 at 1.96, 2 at 1.97 and 2 at 2.00 Å) [TaO₆ octahedron, angles 87 to 93°]", "O1": "2 Ta at 1.96 Å (140° apart) and 1 Ca at 2.31 Å", "O2": "1 Al at 1.76 Å, 1 Ta at 2.00 Å (Al–O–Ta 127°) and 2 Ca at 2.45 and 2.72 Å", "O3": "1 Al at 1.75 Å, 1 Ta at 1.97 Å (Al–O–Ta 140°) and 1 Ca at 2.43 Å"}, "shortest_distances_of_other_pairs_Å": {"Ca–Al": 3.14, "Al–Ta": 3.38, "Ca–Ta": 3.44, "Ta–Ta": 3.68}, "lowest_mixture_of_other_formulas": [{"formula": "Ca2AlTaO6", "space_group": "P2_1/c", "share_of_atoms": 0.417, "formation_energy_eV_per_atom": -3.365, "structure_is_from": "OQMD"}, {"formula": "CaTa2O6", "space_group": "Pnma", "share_of_atoms": 0.375, "formation_energy_eV_per_atom": -3.29, "structure_is_from": "the Materials Project"}, {"formula": "Al2O3", "space_group": "R-3c", "share_of_atoms": 0.208, "formation_energy_eV_per_atom": -3.308, "structure_is_from": "the Materials Project"}], "energy_above_that_mixture_meV_per_atom": 7}, "measured": ["Measured on CaTaAlO5 (P21/c): volume 12.47 Å³/atom (170 K, diffraction)."], "structure": {"cell": {"a": 6.719, "b": 8.939, "c": 7.368, "beta": 114.4}, "sites": [["Ca", "4e", 0, 0.3325, 0.25], ["Al", "4e", 0, 0.6835, 0.25], ["Ta", "4a", 0, 0, 0], ["O", "4e", 0, 0.0744, 0.25], ["O", "8f", 0.1037, 0.2038, 0.6128], ["O", "8f", 0.1913, 0.4419, 0.9127]], "relaxed_in": "r²SCAN", "before_relaxation": {"source": "a calculated one from the Materials Project", "space_group": "C2/c", "cell": {"a": 6.699, "b": 8.928, "c": 7.35, "beta": 114.31}, "sites": [["Ca", "4e", 0, 0.3326, 0.25], ["Al", "4e", 0, 0.6834, 0.25], ["Ta", "4a", 0, 0, 0], ["O", "4e", 0, 0.0742, 0.25], ["O", "8f", 0.1035, 0.2039, 0.6123], ["O", "8f", 0.191, 0.442, 0.9131]]}}, "notes_on_the_results": {"notes": ["Through its 7 O, Ca shares edges with 2 Ca, 1 Al and 4 Ta, and corners with 4 Al. Through its 4 O, Al shares an edge with 1 Ca, and corners with 4 Ca and 4 Ta. Through its 6 O, Ta shares edges with 4 Ca, and corners with 4 Al and 2 Ta (Ta–O–Ta 140°).", "Another structure of this formula, one from the Materials Project in space group P2_1/c, is level with the crystal, and has nearly the same volume.", "The relaxed crystal is itself among the listed phases, one from the Materials Project, and the Materials Project or the COD lists a sample in its space group.", "No moments survive from a start with parallel spins.", "The band gap is indirect, from a point near k = (0.32, 0.01, −0.18) to Γ. The least direct gap lies at Γ. Here k is in the reciprocal axes of the conventional cell."]}, "run_times": {"relaxation_and_ground_state": ["r²SCAN single point, 3 runs (16 atoms): from 8 s (30 k-points) to 32 s (48 k-points, spin-polarised) on 4 vCPUs (AMD EPYC), summing to 57 s.", "r²SCAN relaxation (16 atoms, 48 k-points, 6 steps): 43 s on 4 vCPUs (AMD EPYC 7R43).", "r²SCAN single point with band energies, 3 runs (16 atoms, 48 k-points): from 6 s (bands at 17 k-points) to 22 s (bands at 108 k-points) on 4 vCPUs, summing to 37 s.", "r²SCAN+SOC single point with band energies (16 atoms, 30 k-points, bands at 12 k-points): 22 s on 4 vCPUs (Intel Xeon 6975P-C).", "Together these used 11 vCPU-minutes."]}}